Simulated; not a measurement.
{"material": "amorphous Si₄₂Ge₂₇Se₂₆Te₅", "nominal_atomic_percent": {"Ge": 27.0, "Se": 26.0, "Si": 42.0, "Te": 5.0}, "how_its_cells_were_made": "A learned potential (a NEP) cooled 6 melts of about 100 atoms (starting temperature 1200 K) at 0.7 K/ps, under 0.3 GPa, and another, PET-MAD, annealed them. VASP, in r²SCAN+rVV10 without spin, then relaxed each glass's atoms and volume at 0 K. The melts were cooled under a load, which was chosen to bring six trial glasses near their measured densities. So fast a quench leaves more disorder than a real glass has, and the composition may really crystallise or unmix.", "cell": "Number 6 of 6. One cell's values scatter about the glass's.", "atoms_in_the_cell": {"Ge": 27, "Se": 26, "Si": 42, "Te": 5}, "structure": {"method": "A learned potential's quench, last relaxed in r²SCAN+rVV10 by our DFT code.", "cubic_cell_side_angstrom": 13.511, "positions_angstrom": {"Ge": [[4.4, 11.98, 3.34], [11.85, 0.38, 7.62], [12.1, 0.91, 13.37], [5.07, 13.35, 12.07], [2.54, 11.24, 9.79], [0.1, 7.33, 0.79], [8.14, 6.01, 2.47], [0.64, 5.11, 13.41], [10.17, 7.52, 2.63], [4.75, 11.22, 10.87], [0.31, 12.52, 4.05], [5.66, 8.27, 2.51], [6.36, 10.57, 2.8], [2.22, 9.04, 4.32], [2.51, 11.45, 4.9], [9.59, 10.73, 7.68], [3.02, 5.1, 12.6], [12.42, 8.47, 6.52], [7.27, 11.25, 0.57], [5.73, 10.07, 6.53], [11.47, 7.05, 10.85], [3.32, 10.78, 7.33], [3.14, 5.14, 2.98], [12.52, 4.77, 11.55], [8.25, 12.43, 9.05], [0.2, 13.47, 1.57], [8.84, 12.28, 5.82]], "Se": [[9.04, 6.84, 11.06], [6.81, 1.49, 3.91], [2.16, 0.94, 8.52], [7.93, 1.57, 0.17], [3.51, 1.87, 2.0], [10.36, 0.59, 2.77], [1.57, 9.49, 11.14], [0.02, 10.35, 7.53], [9.93, 11.6, 11.71], [2.31, 8.31, 0.74], [3.36, 11.61, 1.17], [4.82, 9.24, 12.26], [5.38, 3.87, 8.4], [0.14, 3.59, 1.78], [6.44, 8.87, 8.54], [9.24, 6.48, 7.42], [9.96, 2.21, 10.72], [6.26, 1.01, 10.35], [4.3, 4.86, 5.16], [5.41, 4.47, 2.09], [6.62, 4.46, 11.83], [13.04, 11.23, 0.63], [10.1, 4.58, 0.41], [12.16, 10.72, 3.95], [8.83, 2.95, 7.2], [13.25, 6.84, 8.03]], "Si": [[10.9, 12.32, 0.18], [8.56, 10.92, 3.75], [12.0, 8.38, 12.84], [5.28, 3.07, 10.57], [11.14, 1.76, 4.59], [13.07, 0.81, 5.52], [2.45, 0.19, 0.88], [13.01, 4.89, 3.6], [3.25, 4.7, 8.57], [12.96, 0.23, 11.17], [11.18, 3.03, 12.54], [6.8, 7.03, 0.73], [6.4, 13.42, 0.51], [6.87, 10.65, 9.92], [1.66, 13.37, 10.49], [11.99, 1.7, 9.66], [3.33, 7.63, 2.71], [0.63, 4.45, 5.65], [2.91, 0.79, 12.21], [8.39, 8.08, 12.84], [9.45, 11.05, 1.5], [13.33, 8.74, 4.34], [9.88, 1.0, 6.39], [8.47, 1.85, 2.36], [10.92, 4.07, 4.26], [1.91, 3.04, 9.46], [9.34, 3.99, 2.51], [12.59, 4.71, 7.44], [13.19, 3.67, 9.51], [11.94, 11.73, 10.6], [10.01, 8.56, 6.6], [11.75, 11.57, 8.27], [5.32, 5.35, 13.48], [2.59, 5.52, 6.47], [10.37, 4.61, 6.52], [3.11, 2.98, 11.47], [12.53, 7.08, 2.9], [5.29, 0.51, 2.5], [9.12, 8.74, 4.43], [10.12, 8.91, 0.68], [7.04, 9.83, 12.15], [13.1, 10.22, 11.91]], "Te": [[3.2, 8.06, 6.58], [1.67, 2.17, 5.29], [2.97, 6.48, 10.32], [6.44, 12.68, 6.91], [6.98, 7.2, 4.62]]}}, "density": {"method": "The volume that VASP's r²SCAN+rVV10 gave after the learned potential's quench.", "known_error": "It was about 4% under the measured density in 32 chalcogenide glasses and films.", "g_per_cm3": 3.93}, "thermal_conductivity": {"method": "Calculated by the harmonic theory of Allen and Feldman, in r²SCAN+rVV10 without spin, by our plane-wave PAW DFT code. That relaxed the cell's atoms again at its volume, to 0.003 eV/Å, and found its force constants by perturbation theory, at 300 eV and Γ. They were interpolated to 4×4×4 wavevectors. The long-ranged forces of the Born charges are left out in this cell, where the filled and empty levels at that k-point, which may be a defect's, lie within 0.5 eV, and the levels there are smeared by 0.05 eV. A mode's diffusivity sums its couplings to the others by the heat flux, and we gave that sum's delta function a Gaussian's standard deviation of 0.63 meV, which is four spacings of the lower half of the modes. The modes have Bose–Einstein statistics, and the structure is frozen at every temperature. Anharmonicity, the long free paths of sound waves, any electrons' heat and a film's interfaces are left out.", "known_error": "It usually reads low, and it failed its check on changes. For about 35 chalcogenide glasses and films at room temperature, it gave a median of about 0.75 of the measured value, and 0.6 to 1.15 for eight in ten. Most bulk selenides read about 0.7, as did Ge₂Sb₂Te₅, the best-measured film, while one laboratory's films and two Te-rich glasses mostly read high. It followed the changes among bulk Ge–Ga–Se glasses, but among like tellurides it did worse than assuming none. Other temperatures are unchecked, and many such glasses soften or crystallise below 600 K.", "at_300_k_w_per_m_k": 0.242, "along_x_y_and_z_at_300_k_w_per_m_k": [0.234, 0.24, 0.252], "by_temperature_w_per_m_k": {"100 K": 0.196, "150 K": 0.22, "200 K": 0.232, "250 K": 0.238, "300 K": 0.242, "400 K": 0.246, "500 K": 0.248, "600 K": 0.249}}, "run_times": ["r²SCAN+rVV10 relaxation, perturbation theory and Allen–Feldman sums in our DFT code (100 atoms): 637 s on 16 vCPUs (AMD EPYC)."]}